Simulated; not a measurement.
{"formula": "BaZnF6", "space_group": "R-3m", "property": "band gap", "method": {"name": "HSE06, without phonons or spin–orbit coupling", "program": "dft", "known_error": "We have no test on such magnets, and in our tests on 44 magnetic insulators of 3d metals HSE06 missed the measured gap by 0.7 eV on average."}, "notes": ["Whether the gap is direct is judged in the zone of the magnetic cell, which is 4 times as large as the crystal's primitive cell and folds its bands.", "The remaining notes are on the crystal's structure and ground state.", "r²SCAN can choose the wrong magnetic order, or give one to a crystal that really has none."], "values": {"band_gap_eV": 1.85, "gap_type": "indirect", "least_direct_gap_eV": 1.93, "sizes_of_the_largest_moments_within_atomic_spheres_μB": {"Zn": 0.43, "F": 0.25}}, "structure": {"cell": {"a": 7.42, "c": 7.068}, "sites": [["Ba", "3a", 0, 0, 0], ["Zn", "3b", 0, 0, 0.5], ["F", "18h", 0.1158, 0.8842, 0.661]], "relaxed_in": "r²SCAN", "starting_structure": "a calculated one from the Alexandria database"}, "ground_state": {"method": "r²SCAN", "program": "dft", "energy_above_hull_meV_per_atom": 75, "band_gap_eV": 0.44, "magnetic_order": "antiferromagnetic"}, "run_times": {"this_property": ["HSE06 single point with band energies (32 atoms, 25 k-points, bands at 4 k-points, spin-polarised): 72 s on 16 vCPUs (AMD EPYC)."]}}